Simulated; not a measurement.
{"formula": "Y3ScO6", "space_group": "R-3", "property": "vacancy", "of": {"defect": "O vacancy", "site": ["O", "18f", 0.0274, 0.2092, 0.4033], "charge": 0}, "method": {"name": "r²SCAN supercell, relaxed in a fixed cell", "program": "dft", "known_error": "In 25 pure metals the vacancy's energy was 0.3 eV from the measured one on average and up to 1.1 eV off, and O's in twelve oxides 0.8 eV and up to 1.9; no alloy or metallic compound was checked, and of magnetic compounds only two oxides, whose O vacancies were 0.3 and 0.9 eV too high."}, "notes": ["It is in a supercell of 80 atoms that repeats every 11.0 Å.", "In the compound the chemical potential of O is at most its element's, and wherever it is lower, the vacancy costs less by as much.", "Only the neutral defect was calculated, though in a crystal with a gap a charged one may cost less.", "An element's sites are numbered in the order in which the structure lists them.", "The remaining notes are on the crystal's structure and ground state.", "The gap in r²SCAN is typically 20 to 30% too narrow, by our tests."], "values": {"formation_energy_with_its_atom_put_in_its_element_eV": 6.99, "the_same_with_no_atom_moved_eV": 7.08, "element_as": "O₂ molecules", "change_of_net_moment_muB": 0.0}, "structure": {"cell": {"a": 9.444, "c": 10.956}, "sites": [["Y", "18f", 0.0412, 0.267, 0.2058], ["Sc", "3a", 0, 0, 0], ["Sc", "3b", 0, 0, 0.5], ["O", "18f", 0.0277, 0.1856, 0.8797], ["O", "18f", 0.0274, 0.2092, 0.4033]], "relaxed_in": "r²SCAN", "starting_structure": "a calculated one from the Materials Cloud three-dimensional crystals database, as copied in the data set Massive Atomic Diversity"}, "ground_state": {"method": "r²SCAN", "program": "dft", "energy_above_hull_meV_per_atom": 0, "magnetic_order": "none"}, "notes_on_the_results": {"notes": ["Of the sites that DFT relaxed, the cheapest is O2.", "Relaxing moves the nearest atoms: 1 Sc by 0.06 Å outwards; 3 Y by 0.04 Å outwards on average.", "The crystal's gap in r²SCAN is 5.20 eV, and the vacancy leaves 2.0 electrons in it, about 3.3 eV above the valence band.", "A learned potential (PET-OMat) gave DFT its first guesses, and found no other low minimum by pushing the atoms around this vacancy. Also relaxed: O1, 0.10 eV higher (its largest move is Y's 0.05 Å and its highest filled level lies about 3.4 eV above the valence band)."]}, "run_times": {"this_property": ["The learned potential PET-OMat, relaxations of a supercell with a vacancy (79 atoms, 2 defect positions): 29 s on 16 vCPUs (AMD EPYC).", "r²SCAN relaxation in a fixed cell, 3 runs (4 k-points): from 86 s to 2.3 min (both of those: 79 atoms, 5 steps) on 16 vCPUs (AMD EPYC), summing to 6.0 min.", "r²SCAN single point, 8 runs (79 atoms): from 13 s (4 k-points) to 90 s (4 k-points, spin-polarised) on 16 vCPUs (AMD EPYC), summing to 8.0 min.", "r²SCAN single point, 2 runs (20 atoms): 7 s (16 k-points) and 14 s (108 k-points) on 4 vCPUs.", "Together these used 3.9 vCPU-hours.", "Its runs, timed or not, include those on the perfect crystal, but not any shared ones behind its element's energy."]}}